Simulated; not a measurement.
{"formula": "Mg2Ir2Si3", "space_group": "C2/m", "property": "Bader charges", "method": {"name": "r²SCAN, with Bader's analysis of the density", "program": "our DFT code", "known_error": "In our tests on over 100 crystals, our DFT code's and VASP's mean charges of an element differed by 0.01 e in the median, and by about 0.3 e at most, in perchlorates, where our DFT code's match a calculation with all the electrons."}, "notes": ["Sites are numbered by element in the order of the structure's list, and are given only where an element's atoms differ by 0.05 e or more.", "A Bader charge is not an oxidation state: in a salt it's usually smaller, and in an alloy it also counts how the atoms share the space.", "Our own script averages the atoms' charges, and gives any maximum of the density on a bond between two like atoms of a non-metal or metalloid to those atoms.", "Electrons between the atoms, as in an electride, count as an atom's unless the density has a maximum there.", "The values leave out spin–orbit coupling."], "structure": {"cell": {"a": 9.3, "b": 3.864, "c": 6.638, "beta": 114.01}, "sites": [["Mg", "4i", 0.3379, 0, 0.1983], ["Ir", "4i", 0.3712, 0, 0.7808], ["Si", "2a", 0, 0, 0], ["Si", "4i", 0.1257, 0, 0.4573]], "relaxed_in": "r²SCAN", "starting_structure": "a calculated one from the Alexandria database"}, "values": {"mean_charges_e": {"Mg": 1.62, "Ir": -2.43, "Si": 0.54}, "charges_of_unlike_sites_e": {"Si1": 0.61, "Si2": 0.5}, "mean_basin_volumes_Å3": {"Mg": 5.8, "Ir": 26.9, "Si": 14.5}}, "ground_state": {"method": "r²SCAN", "program": "our DFT code", "energy_above_hull_meV_per_atom": 66, "magnetic_order": "none"}, "run_times": {"this_property": ["Our DFT code, r²SCAN single point with Bader charges (7 atoms, 864 k-points): 12 s on 16 vCPUs (AMD EPYC)."]}}